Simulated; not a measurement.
{"formula": "Ir5Zn2GeB2", "space_group": "P4/mbm", "property": "relaxed structure and formation energy", "method": {"name": "r²SCAN", "program": "our DFT code", "known_error": "On alloys and other crystals with few anions or none in our tests, it missed measured formation enthalpies by 0.05 eV per atom and volumes by 1.5% on average. Its competing phases and elements may have used any of our builds. Put on one zero, their energies agreed within 0.13 meV per atom in nine of ten, but about one magnetic run in fifty ended in another state."}, "notes": ["A learned potential took the relaxation's first steps, and DFT finished it. No distortion of lower symmetry was looked for, except any that an order of spins or orbitals brings, so the crystal may be unstable against one.", "The values with spin–orbit coupling rest on a further run, with no atom moved. All the others leave it out. In our tests on six compounds, our DFT code and VASP differed by 0.01 eV per atom on average in the coupling's effect on the formation energy.", "The hull is built from a list of measured and predicted phases of these elements, in the same method. Most of those were relaxed by a learned potential and then loosely by DFT, which in a few left the potential's cell as it was.", "In our tests the cohesive energies of 22 transition metals missed by 0.4 eV per atom on average, and a compound carries its elements' errors in proportion.", "The states at the Fermi level are averaged over about 0.1 eV.", "A label such as Ir1 counts that element's sites, in the structure's order.", "Our list of phases has no other structure of this formula, so none was compared."], "structure": {"cell": {"a": 9.382, "c": 2.883}, "sites": [["Ir", "2c", 0, 0.5, 0.5], ["Ir", "8j", 0.0794, 0.2095, 0.5], ["Zn", "4g", 0.1742, 0.6742, 0], ["Ge", "2a", 0, 0, 0], ["B", "4g", 0.3738, 0.8738, 0]], "relaxed_in": "r²SCAN", "before_relaxation": {"source": "a calculated one from the Alexandria database", "space_group": "P4/mbm", "cell": {"a": 9.473, "c": 2.905}, "sites": [["Ir", "2c", 0, 0.5, 0.5], ["Ir", "8j", 0.0785, 0.2105, 0.5], ["Zn", "4g", 0.1742, 0.6742, 0], ["Ge", "2a", 0, 0, 0], ["B", "4g", 0.3741, 0.8741, 0]]}}, "values": {"formation_energy_eV_per_atom": -0.279, "energy_above_hull_meV_per_atom": 37, "cohesive_energy_eV_per_atom": 5.76, "band_gap_eV": 0.0, "states_at_fermi_level_per_eV_per_atom": 0.12, "unenhanced_sommerfeld_coefficient_mJ_per_K2_per_mol_of_atoms": 0.27, "density_g_per_cm3": 15.53, "volume_Å3_per_atom": 12.69, "magnetic_order": "none", "formation_energy_with_spin_orbit_eV_per_atom": -0.255, "band_gap_with_spin_orbit_eV": 0.0, "states_at_fermi_level_with_spin_orbit_per_eV_per_atom": 0.12, "dimensions_of_bonding": 3, "is_polar": false, "nearest_neighbours_Å": {"Ir–B": 2.16, "Ir–Ge": 2.55, "Zn–B": 2.65}, "neighbours": {"Ir1": "4 B at 2.21 Å, 4 Zn at 2.72 Å and 6 Ir (4 at 2.83 and 2 at 2.88 Å)", "Ir2": "2 B at 2.16 Å (84° apart), 2 Ge at 2.55 Å, 4 Zn (2 at 2.74 and 2 at 2.99 Å) and 6 Ir at 2.80 to 2.97 Å", "Zn": "3 B (1 at 2.65 and 2 at 2.85 Å), 10 Ir (2 at 2.72, 4 at 2.74 and 4 at 2.99 Å) and 2 Zn at 2.88 Å", "Ge": "8 Ir at 2.55 Å and 2 Ge at 2.88 Å", "B": "6 Ir (4 at 2.16 and 2 at 2.21 Å) and 3 Zn (1 at 2.65 and 2 at 2.85 Å)"}, "shortest_distances_of_other_pairs_Å": {"Zn–Ge": 3.47}, "lowest_mixture_of_other_formulas": [{"formula": "Ir11Zn6B5", "space_group": "Pmm2", "share_of_atoms": 0.6, "formation_energy_eV_per_atom": -0.313, "structure_is_from": "the Materials Project"}, {"formula": "IrGe", "space_group": "Pnma", "share_of_atoms": 0.2, "formation_energy_eV_per_atom": -0.335, "structure_is_from": "the Materials Project"}, {"formula": "Ir9Zn3B5", "space_group": "P-62m", "share_of_atoms": 0.154, "formation_energy_eV_per_atom": -0.297, "structure_is_from": "our own calculations"}, {"formula": "Ir2ZnB2", "space_group": "I4/mmm", "share_of_atoms": 0.045, "formation_energy_eV_per_atom": -0.353, "structure_is_from": "the Materials Project"}], "energy_above_that_mixture_meV_per_atom": 37}, "notes_on_the_results": {"notes": ["The formation energy is relative to fcc Ir, hcp Zn, diamond Ge and α-rhombohedral B.", "No lower state came from starting with parallel spins."]}, "run_times": {"relaxation_and_ground_state": ["The learned potential PET-MAD, first guess at the structure, which DFT may not use (20 atoms): 11 s on 4 vCPUs (Intel Xeon).", "Our DFT code, r²SCAN single point, 4 runs (20 atoms): from 21 s (126 k-points, light settings) to 70 s (126 k-points, spin-polarised, light settings) on 4 vCPUs (Intel Xeon), summing to 2.6 min.", "Our DFT code, r²SCAN single point (20 atoms, 352 k-points): 14 s on 16 vCPUs (Intel Xeon).", "Our DFT code, r²SCAN relaxation, 2 runs (20 atoms): 21 s (352 k-points, 4 steps) and 28 s (144 k-points, 5 steps) on 16 vCPUs (Intel Xeon).", "Our DFT code, r²SCAN single point with band energies (20 atoms, 162 k-points, bands at 120 k-points): 27 s on 16 vCPUs (Intel Xeon).", "Our DFT code, r²SCAN single point with density of states (20 atoms, 90 k-points, 720-point k-mesh for the density of states): 12 s on 16 vCPUs (Intel Xeon).", "Our DFT code, r²SCAN+SOC single point with density of states (20 atoms, 90 k-points, 720-point k-mesh for the density of states): 34 s on 16 vCPUs (AMD EPYC).", "Together these used 47 vCPU-minutes."]}}